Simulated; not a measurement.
{"formula": "RhPt7B3", "space_group": "Cm", "property": "electric field gradients and quadrupole couplings", "method": {"name": "r²SCAN", "program": "dft", "known_error": "These runs use's own PAW data, which differ from the ground state's."}, "notes": ["The gradients are for atoms at rest. Vzz is the tensor's principal value of largest size. A coupling is the size of eQVzz/h, for the isotope's tabulated quadrupole moment Q (Stone, IAEA, INDC(NDS)-0833, 2021). A site's number counts its element's sites in the structure's order.", "Spin–orbit coupling is left out, which can move the gradients at and beside Pt. In our tests it moved some heavy elements' by next to nothing, and Bi's in Bi₂Se₃ by over half."], "caution": "Some of these results are doubtful; see the notes after them.", "values": {"sites": {"Rh": {"Vzz_1e21_V_per_m2": 4.71, "asymmetry": 0.35}, "Pt1": {"Vzz_1e21_V_per_m2": -12.3, "asymmetry": 0.68, "Vzz_axis": "at 48° to its shortest bond (to B)"}, "Pt2": {"Vzz_1e21_V_per_m2": 8.04, "asymmetry": 0.24, "Vzz_axis": "along b"}, "Pt3": {"Vzz_1e21_V_per_m2": 9.51, "asymmetry": 0.69, "Vzz_axis": "along b"}, "Pt4": {"Vzz_1e21_V_per_m2": 6.44, "asymmetry": 0.2, "Vzz_axis": "at 43° to its shortest bond (to B)"}, "Pt5": {"Vzz_1e21_V_per_m2": -10.3, "asymmetry": 0.71, "Vzz_axis": "towards a neighbouring B"}, "B1": {"Vzz_1e21_V_per_m2": 0.4, "asymmetry": 0.44, "isotope": "11B", "quadrupole_coupling_size_MHz": 0.397, "highest_NQR_line_MHz": 0.204}, "B2": {"Vzz_1e21_V_per_m2": 0.46, "asymmetry": 0.42, "isotope": "11B", "quadrupole_coupling_size_MHz": 0.45, "highest_NQR_line_MHz": 0.232}}}, "structure": {"cell": {"a": 11.851, "b": 6.423, "c": 4.376, "beta": 118.3}, "sites": [["Rh", "2a", 0, 0, 0], ["Pt", "2a", 0.2507, 0, 0.5027], ["Pt", "2a", 0.4952, 0, 1.0025], ["Pt", "2a", 0.7501, 0, 0.503], ["Pt", "4b", 0.3029, 0.2459, 1.0705], ["Pt", "4b", 0.5511, 0.248, 0.5782], ["B", "2a", 0.917, 0, 0.4092], ["B", "4b", 0.1345, 0.2477, 0.153]], "relaxed_in": "r²SCAN", "starting_structure": "a calculated one from the Alexandria database"}, "ground_state": {"method": "r²SCAN", "program": "dft", "energy_above_hull_meV_per_atom": 27, "magnetic_order": "none"}, "notes_on_the_results": {"notes": ["By Löwdin's projections in the DFT code, Pt1's d orbitals hold 8.90 electrons, and dxy + dx²−y² − (dxz + dyz)/2 − dz² is +0.11, with z along the axis of Vzz; Pt3's d orbitals hold 8.85 electrons, and dxy + dx²−y² − (dxz + dyz)/2 − dz² is −0.01, with z along the axis of Vzz; Pt5's d orbitals hold 8.87 electrons, and dxy + dx²−y² − (dxz + dyz)/2 − dz² is +0.12, with z along the axis of Vzz. These counts move charge from anions to cations, so they compare only between sites with like neighbours, and to about 0.03 electron. A positive imbalance makes Vzz more positive, but uneven p orbitals, which aren't counted, often outweigh it.", "The gradient at Pt1, Pt2, Pt3, Pt4 and Pt5 is what is left of large parts that cancel.", "At Rh, B1 and B2, a coarser mesh of k-points may change the gradient by up to a quarter, or by 0.04 × 10²¹ V/m² where it is small.", "We haven't compared a gradient at Pt1, Pt2, Pt3, Pt4 and Pt5 with measurement, so the known error doesn't cover it.", "The remaining notes are on the crystal's structure and ground state.", "The crystal's relaxation moved far from the starting structure."]}, "run_times": {"this_property": ["r²SCAN single point with electric field gradients (11 atoms, 1,344 k-points): 1.7 min on 4 vCPUs (Intel Xeon).", "r²SCAN single point with electric field gradients on a coarser k-mesh as a check (11 atoms, 640 k-points): 61 s on 4 vCPUs (Intel Xeon).", "r²SCAN single point (11 atoms, 600 k-points): 21 s on 16 vCPUs (AMD EPYC).", "Together these used 16 vCPU-minutes."]}}